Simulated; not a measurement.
{"formula": "Fe2BP3O12", "space_group": "P6_3/m", "property": "a U for most anions' p and metals' d shells, and the gap", "method": {"name": "ACBN0, starting from the crystal as relaxed in r²SCAN+U (U = 2.5 eV on Fe)", "program": "Octopus 16.4; Quantum ESPRESSO 7.5", "run_in": "PBEsol+U by ACBN0", "as_run": ["Octopus calculated a U, less its J, for each shell below, from its own orbitals and occupations by ACBN0, self-consistently in PBEsol, starting from the ground state's magnetic order, without spin–orbit coupling and with no atom moved."], "by_quantity": ["band gap: PBEsol with ACBN0's U's"], "in_general": "ACBN0 gives most anions' p shells and most metals' filled or filling d shells a U, from their Hartree–Fock energy, self-consistently in PBEsol without spin–orbit coupling. Its orbitals aren't orthogonalised, which can change gaps by 1 eV. A magnet starts from its ground state's order, and its orbitals' states aren't searched. On 67 crystals, four magnetic, our tests missed measured gaps by 0.5 eV on average, and by up to 2.4. Octopus calculates the U's and the bands, and Quantum ESPRESSO checks the gap with the same U's. Our own scripts read the gaps from them."}, "notes": ["Octopus calculated a U, less its J, for each shell below, from its own orbitals and occupations by ACBN0, self-consistently in PBEsol, starting from the ground state's magnetic order, without spin–orbit coupling and with no atom moved.", "The band edges were sought on the k-mesh, and at the ground state's own edges and nearest valleys."], "values": {"band_gap_by_ACBN0_in_eV": 2.45, "mean_U_of_the_most_electronegative_anion's_p_shell_by_ACBN0_in_eV": 7.1}, "structure": {"cell": {"a": 8.037, "c": 7.44}, "sites": [["Fe", "4f", "1/3", "2/3", 0.0485], ["B", "2a", 0, 0, 0.25], ["P", "6h", 0.3601, 0.0452, 0.25], ["O", "6h", 0.0577, 0.1903, 0.25], ["O", "6h", 0.1251, 0.5219, 0.25], ["O", "12i", 0.1629, 0.7298, 0.5798]], "relaxed_in": "r²SCAN+U (U = 2.5 eV on Fe)", "starting_structure": "a measured one from the Crystallography Open Database"}, "notes_on_the_results": {"notes": ["Hubbard U: Fe 3d 0.72, O1 2p 7.32, O2 2p 7.12, O3 2p 6.92 and P 3p 0.75 eV. No other shell gets one. A state counts towards a U by its share on that shell, so the U is smaller, often by half, where the shell's band mixes with another.", "Band gap: those U's give 2.45 eV (Quantum ESPRESSO, which checks it, gives 2.43 eV). In plain PBEsol, on the same structure, the gap is 1.40 eV.", "Moments in those shells, with the ground state's in atomic spheres after them: Fe 3d 3.99 (4.02) μB."]}, "run_times": {"this_calculation": ["Octopus, PBEsol ACBN0 self-consistent DFT+U ground state with a second run without U (36 atoms, 2×2×2 k-mesh, 44×48×48 real-space grid, spin-polarised): 4.6 h on 32 vCPUs (Intel Xeon)."]}}